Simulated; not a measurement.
{"material": "amorphous Sb₂₈As₁₃Te₅₉", "family": "selector and phase-change alloys", "design": {"base": "Te", "second": "As", "second_percent": 13, "third": "Sb", "third_percent": 28, "fourth": null, "fourth_percent": 0}, "nominal_atomic_percent": {"As": 13.0, "Sb": 28.0, "Te": 59.0}, "method": "One cell of this glass, which learned potentials quenched from the melt and DFT then relaxed. One cell's values scatter about the glass's. The melts were cooled under a load, which was chosen to bring six trial glasses near their measured densities. So fast a quench leaves more disorder than a real glass has, and the composition may really crystallise or unmix. VASP then calculated the cells in r²SCAN+rVV10 at one k-point, without spin. A cell counts as relaxed if no force is over 0.15 eV/Å. A learned potential proposes how the ions follow a strain or a field, and directions in which it slides are pinned. That can leave one cell's modulus a fifth too high. The moduli are Voigt's averages, an upper bound. Neighbours are counted within 0.4 Å of the sum of their covalent radii but not across four-membered rings, and their means are over the atoms. The mean bond length averages each kind of bond's median. The formation energy is from the elements' crystals and molecules, whose runs had their own cutoff and k-meshes, with no correction. The electrons' responses are plain r²SCAN's. The spectrum is of independent electrons on a finer mesh, with the empty bands raised by HSE06's shift. Tauc's line is fitted where α is 100,000 to 400,000 per cm. The index is at 1550 nm, from that spectrum alone. The index leaves out the defects' absorption, below the Tauc gap or under 0.25 eV in r²SCAN. A nearly gapless cell's index can be a fifth from the others'.", "check_against_measurements": {"summary": "Against measurements on chalcogenide films and glasses, this method's mean error, and its root-mean-square error in a change, were: density 3% low and 4% (32 cases, and 1 with no value); Young's modulus 14% low and 20% (32 cases); index 7% high and 11% (18 cases); dielectric constant κ 4% high and 24% (8 cases, and 2 with no value); Tauc gap 22% low and 29% (27 cases). Over amorphous materials of all sorts, they were 1% high and 2% for 50 bond lengths, and 1% high and 13% for 53 coordination numbers. Between like materials the Tauc gap did no better than predicting no change. There were too few cases to judge dielectric constant κ. No formation energy or thermal conductivity was compared.", "properties": {"density": {"bar": "met", "least_change_taken_as_resolved": "10%"}, "Young's modulus": {"bar": "missed, with an error in a change of 20%, against a bar of 13% and 44% for predicting no change", "least_change_taken_as_resolved": "22%"}, "refractive index": {"bar": "missed, with an error in a change of 11%, against a bar of 3.5% and 22% for predicting no change", "least_change_taken_as_resolved": "13%"}, "mean bond length": {"bar": "missed, with an error in a change of 2.7% among films, against a bar of 2% and 22% for predicting no change", "least_change_taken_as_resolved": "4%"}, "mean coordination number": {"bar": "missed, with an error in a change of 13% (15% among films), against a bar of 10% and 69% for predicting no change", "least_change_taken_as_resolved": "17%"}}, "failed": {"Tauc gap, between like materials": "an error in a change of 29%, against a bar of 9% and 24% for predicting no change"}}, "atoms_in_the_cell": {"As": 13, "Sb": 29, "Te": 60}, "density_g_per_cm3": 5.561, "youngs_modulus_gpa": 17.532, "mean_coordination": 2.686, "mean_bond_length_angstrom": 2.819, "formation_energy_ev_per_atom": 0.032, "refractive_index": 4.57, "tauc_gap_ev": 0.859, "bulk_modulus_gpa": 16.922, "shear_modulus_gpa": 6.604, "electronic_dielectric_constant": 16.705, "hse06_gap_between_levels_at_gamma_ev": 0.832, "failures": [], "structure_from_the_learned_potential": {"cubic_cell_side_angstrom": 15.126, "positions_angstrom": {"As": [[11.717, 11.158, 12.367], [13.309, 12.484, 13.776], [13.812, 9.897, 11.834], [2.551, 11.34, 7.676], [6.712, 0.061, 2.482], [8.767, 3.213, 4.257], [2.601, 7.063, 11.565], [3.433, 6.974, 3.446], [14.457, 10.326, 14.172], [5.196, 0.393, 6.331], [6.328, 6.316, 6.246], [12.757, 7.705, 12.059], [0.526, 12.47, 6.831]], "Sb": [[1.211, 6.045, 0.899], [5.813, 5.466, 9.817], [7.129, 12.904, 7.731], [2.703, 7.503, 7.713], [11.759, 1.357, 14.353], [14.651, 13.985, 1.334], [9.174, 4.129, 7.929], [9.468, 5.601, 3.248], [14.551, 4.068, 12.931], [11.897, 9.87, 3.386], [5.267, 5.852, 14.013], [10.911, 11.263, 7.364], [8.659, 1.929, 1.882], [12.79, 3.612, 1.794], [8.511, 11.976, 3.708], [7.059, 13.519, 11.729], [2.292, 11.089, 1.46], [8.718, 8.756, 12.935], [1.007, 0.394, 12.365], [5.387, 9.902, 5.16], [3.072, 12.319, 10.175], [8.492, 3.416, 12.035], [3.355, 2.51, 0.693], [12.659, 2.286, 6.219], [1.961, 14.157, 4.227], [6.516, 9.223, 0.991], [0.305, 5.332, 4.915], [12.124, 1.894, 10.275], [14.47, 9.225, 6.042]], "Te": [[11.988, 7.835, 9.526], [10.353, 4.478, 0.647], [6.237, 0.292, 9.722], [11.733, 14.075, 1.087], [9.72, 13.493, 8.814], [0.24, 2.84, 6.5], [14.386, 13.412, 11.498], [14.161, 10.896, 8.372], [8.672, 0.655, 13.427], [3.412, 15.103, 9.643], [3.974, 8.068, 0.439], [14.744, 6.286, 11.092], [3.581, 1.319, 4.494], [4.812, 13.749, 13.423], [6.724, 10.627, 13.644], [8.205, 13.503, 1.185], [2.698, 5.278, 9.58], [14.851, 6.81, 7.393], [9.128, 1.773, 9.801], [14.644, 1.449, 14.626], [5.71, 1.006, 14.619], [12.076, 4.213, 8.265], [2.689, 9.204, 4.615], [11.027, 0.837, 3.084], [1.878, 9.135, 10.16], [0.157, 2.289, 10.485], [8.929, 6.689, 6.233], [12.176, 5.128, 4.137], [5.979, 2.822, 7.228], [9.969, 9.676, 9.656], [7.971, 6.648, 14.725], [0.184, 7.783, 2.982], [11.711, 3.806, 12.38], [8.251, 10.528, 6.496], [1.786, 11.117, 13.793], [2.841, 13.9, 1.532], [1.136, 3.707, 2.422], [2.522, 4.11, 13.604], [13.629, 5.866, 0.071], [0.428, 14.719, 8.197], [14.877, 11.443, 2.66], [5.696, 11.438, 2.739], [7.503, 14.802, 5.105], [8.754, 5.849, 10.16], [11.147, 14.757, 12.207], [6.211, 3.635, 4.53], [4.285, 12.483, 6.103], [10.792, 9.918, 14.513], [6.1, 7.288, 3.746], [5.788, 11.416, 10.034], [3.101, 5.268, 5.629], [5.749, 3.916, 1.27], [5.646, 3.404, 11.868], [14.73, 0.508, 3.621], [5.618, 8.266, 7.954], [12.751, 14.915, 7.731], [9.194, 9.357, 2.729], [5.347, 7.623, 11.616], [11.74, 8.481, 5.877], [11.565, 12.428, 4.457]]}}, "structure_relaxed_by_dft": {"cubic_cell_side_angstrom": 15.371, "positions_angstrom": {"As": [[11.859, 11.446, 12.459], [13.459, 12.714, 14.017], [13.904, 10.066, 11.972], [2.625, 11.644, 7.743], [6.939, 0.009, 2.561], [9.014, 3.18, 4.306], [2.685, 7.287, 11.723], [3.263, 7.19, 3.669], [14.435, 10.448, 14.36], [5.273, 0.297, 6.363], [6.536, 6.338, 6.326], [12.851, 7.849, 12.203], [0.547, 12.752, 6.943]], "Sb": [[1.309, 6.121, 0.835], [5.886, 5.577, 9.95], [7.275, 13.129, 7.848], [2.773, 7.628, 7.84], [11.928, 1.278, 14.695], [15.023, 14.175, 1.193], [9.328, 4.32, 8.079], [9.682, 5.59, 3.3], [14.703, 4.226, 13.012], [12.106, 9.969, 3.613], [5.403, 5.909, 14.234], [11.058, 11.583, 7.642], [8.903, 1.819, 1.964], [13.078, 3.857, 1.802], [8.764, 12.149, 3.734], [7.089, 13.834, 11.865], [2.088, 10.919, 1.519], [8.619, 8.948, 13.013], [0.881, 0.533, 12.562], [5.603, 9.969, 5.263], [3.099, 12.587, 10.266], [8.533, 3.521, 12.246], [3.496, 2.526, 0.749], [12.928, 2.366, 6.319], [2.116, 14.197, 4.147], [6.65, 9.311, 1.055], [0.336, 5.377, 5.082], [12.18, 2.009, 10.501], [14.637, 9.403, 6.249]], "Te": [[12.004, 7.94, 9.7], [10.582, 4.587, 0.68], [6.278, 0.379, 9.87], [12.045, 14.283, 1.144], [9.796, 13.797, 9.076], [0.262, 2.854, 6.584], [14.591, 13.679, 11.809], [14.516, 11.145, 8.517], [8.623, 0.711, 13.58], [3.525, 0.006, 9.749], [4.158, 8.067, 0.574], [14.934, 6.518, 11.288], [3.704, 1.154, 4.445], [4.875, 14.006, 13.607], [6.672, 10.765, 13.981], [8.434, 13.674, 1.238], [2.73, 5.438, 9.791], [15.124, 7.0, 7.562], [9.21, 1.947, 9.986], [14.799, 1.563, 14.824], [5.79, 0.946, 14.934], [12.228, 4.301, 8.384], [2.831, 9.439, 4.902], [11.263, 0.753, 3.173], [2.048, 9.325, 10.252], [15.348, 2.42, 10.666], [9.155, 6.795, 6.276], [12.415, 5.408, 4.112], [6.106, 2.764, 7.174], [10.236, 10.043, 9.975], [8.165, 6.707, 14.754], [0.455, 7.849, 3.061], [11.863, 3.913, 12.637], [8.478, 10.786, 6.657], [1.623, 10.753, 14.087], [2.936, 13.684, 1.444], [1.232, 3.855, 2.489], [2.516, 4.077, 13.984], [13.926, 6.001, 0.055], [0.407, 14.974, 8.361], [14.956, 11.664, 2.566], [5.859, 11.469, 2.804], [7.605, 14.932, 5.215], [8.827, 5.997, 10.323], [11.178, 15.106, 12.46], [6.441, 3.606, 4.534], [4.463, 12.674, 6.185], [10.788, 10.125, 14.498], [6.119, 7.369, 3.948], [5.779, 11.695, 10.228], [3.118, 5.351, 5.778], [5.917, 3.952, 1.203], [5.72, 3.514, 12.021], [15.228, 0.447, 3.493], [5.743, 8.237, 8.018], [13.044, 15.256, 7.87], [9.481, 9.579, 2.66], [5.438, 7.722, 11.78], [11.865, 8.74, 6.191], [11.716, 12.605, 4.483]]}}, "run_times": ["melt and quench on a learned NEP in LAMMPS, and an anneal on PET-MAD-S 1.6, 6 runs (98 to 102 atoms): 899 to 1,196 s each on 4 vCPUs (AMD EPYC).", "r²SCAN+rVV10 relaxation in VASP, 6 runs (98 to 102 atoms): 812 to 2,014 s each on 16 vCPUs (AMD EPYC, Intel Xeon).", "r²SCAN response to a field in VASP, with no result, 3 runs: 85 to 119 s each on 16 vCPUs (AMD EPYC, Intel Xeon).", "r²SCAN+rVV10 elastic constants in VASP, 6 runs (98 to 102 atoms): 1,325 to 1,618 s each on 16 vCPUs (AMD EPYC, Intel Xeon).", "HSE06 levels in VASP, 4 runs (98 to 102 atoms): 210 to 342 s each on 16 vCPUs (AMD EPYC).", "r²SCAN optical spectrum in VASP, 4 runs (98 to 102 atoms): 608 to 1,134 s each on 16 vCPUs (AMD EPYC, Intel Xeon).", "r²SCAN response to a field in VASP (102 atoms): 2,413 s on 16 vCPUs (Intel Xeon).", "r²SCAN+rVV10 force constants in VASP (102 atoms): 993 s on 16 vCPUs (AMD EPYC)."]}